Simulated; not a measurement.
{"formula": "Ca2Pt3Al9", "space_group": "C2/c", "property": "plasma frequency and Fermi velocity", "method": {"name": "r²SCAN", "program": "The DFT code and BoltzTraP2 26.3.1", "known_error": "In our tests on 28 metals, its plasma frequencies missed the measured ones by 13% in the median and were mostly too high, most of all in the magnets Fe and FeSn, at 1.7 and 2.6 times the measured."}, "notes": ["BoltzTraP2 interpolated the bands from 2414 irreducible k-points. The sums over the Fermi surface are at 300 K, without spin–orbit coupling. The plasma frequency is Drude's, unscreened. All electrons are taken to have one mean free path λ, which isn't calculated. Correlations that make electrons heavier are left out."], "values": {"plasma_frequency_eV": 3.08, "rms_fermi_velocity_1e5_m_per_s": 6.28, "resistivity_times_mean_free_path_1e-16_ohm_m2": 34.6, "lowest_plasma_frequency_eV": 1.96, "highest_plasma_frequency_eV": 3.51, "resistivity_times_mean_free_path_along_best_axis_1e-16_ohm_m2": 26.7, "resistivity_times_mean_free_path_along_worst_axis_1e-16_ohm_m2": 78.7}, "structure": {"cell": {"a": 13.183, "b": 7.578, "c": 10.459, "beta": 114.84}, "sites": [["Ca", "8f", 0.1683, 0.0833, 0.2496], ["Pt", "4c", 0.25, 0.25, 0], ["Pt", "8f", 0.0855, 0.2436, 0.5004], ["Al", "4e", 0, 0.375, 0.25], ["Al", "8f", 0.0587, 0.0838, 0.9247], ["Al", "8f", 0.1025, 0.317, 0.7482], ["Al", "8f", 0.1027, 0.4158, 0.0589], ["Al", "8f", 0.225, 0.4169, 0.4269]], "relaxed_in": "r²SCAN", "starting_structure": "a calculated one from the Alexandria database"}, "ground_state": {"method": "r²SCAN", "program": "dft", "energy_above_hull_meV_per_atom": 0, "magnetic_order": "none"}, "notes_on_the_results": {"notes": ["The plasma frequency is 3.51 eV along b, 3.50 at 2° from a and 1.96 at 2° from the normal to the ab plane, with a root mean square of 3.08. On their own k-mesh, these sums have 0.16 states per eV and atom at the Fermi level.", "The resistivity times λ is 26.7 × 10⁻¹⁶ Ω m² along a, 27.3 along b and 78.7 normal to the ab plane, with a harmonic mean of 34.6."]}, "run_times": {"this_property": ["r²SCAN single point with band energies, 11 runs (28 atoms, 108 k-points): from 25 s (bands at 46 k-points) to 2.4 min (bands at 805 k-points) on 16 vCPUs (Intel Xeon), summing to 14 min.", "BoltzTraP2, band interpolation and Boltzmann transport, 5 runs (28 atoms, 6 bands): from 3 s (46 irreducible k-points) to 26 s (2,414 irreducible k-points) on 4 vCPUs (AMD EPYC), summing to 40 s.", "Together these used 3.9 vCPU-hours."]}}